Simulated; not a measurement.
{"material": "amorphous Zr₀.₉La₀.₁O₁.₆₇N₀.₁₉ on GaN", "family": "amorphous insulators on GaN and silicon carbide", "design": {"channel": "GaN", "host": "Zr", "guest": "La", "share": 0.1, "nitrogen": 0.1}, "what": "one periodic stack of amorphous Zr₀.₉La₀.₁O₁.₆₇N₀.₁₉ and GaN(0001), with two interfaces", "formula": "Ga120La4Zr33H18N128O69", "method": "Quenched from the melt with the learned potential PET-MAD, and partly relaxed in r²SCAN with the channel's inner planes held. The barriers use this stack's line-up, HSE06 edges for the channel, and dielectric-dependent PBE0 edges for the vibrating glass. The channel is two mirrored halves, whose backs are capped with hydrogen and face each other across a gap.", "check_against_measurements": {"summary": "Barriers for holes were compared with 18 photoemission values from three groups, mostly of simple oxides on GaN. A change of insulator within one group's values was 0.63 eV off, against 1.03 eV for predicting no change, but among the metal oxides alone it was hardly better than predicting no change. Barriers for electrons failed the same check (1.6 eV off, no better than no change), and oxynitrides, the interface's own dipole and the other properties are unchecked.", "properties": {"barrier for holes": {"bar": "missed, with an error in a change of 0.63 eV, where 0.5 was allowed and predicting no change gives 1.03", "least_change_taken_as_resolved": "0.65 eV"}}, "failed": {"barrier for electrons": "an error in a change of 1.63 eV, against a bar of 0.50 and 1.60 for predicting no change"}}, "known_limit": "Against 12 measured cases on GaN and SiC, ten of this method's conduction edges were within about 0.8 eV, as often high as low. MgO's was about 3 eV too low, and that of an oxide of Al and Ti 1.5 eV too high. So a change in the barrier for electrons between insulators was no better than predicting none.", "caveats": ["By our own rule, a cell is partly crystallised if its cations' strongest Bragg peak is over half a perfect crystal's. Glassy ones have 0.15 to 0.4 of it, and some lie between.", "The hybrid's gaps of these glasses can miss those of real films by about 2 eV either way. Silica's is 9.9 eV against a measured 8.9 (Afanas'ev and Stesmans, 2000), and MgO's barriers on GaN are 2.3 eV for holes and 0.1 for electrons, against a measured 1.2 and 2.8 (Supardan and colleagues, 2019)."], "against_photoemission": "This very pair wasn't compared. In the check's ZrO₂ on GaN, the insulator's conduction edge over the channel's valence edge is 0.32 eV below one group's measured value, and the barrier for holes is 0.75 eV above one group's measured value. Nitrogen moves the valence edge, and this design may miss by another amount.", "quench_ps": 13.8, "partly_crystallised": false, "strongest_bragg_peak_of_the_cations": 0.318, "barriers_ev": {"electrons": 1.314, "holes": 0.438}, "r2scan_gap_at_one_k_point_ev": 2.016, "largest_force_left_ev_angstrom": 0.363, "structure_from_learned_potential": {"lattice_angstrom": [[9.567, 5.524, 0.0], [-9.567, 5.524, 0.0], [0.0, 0.0, 44.683]], "sites_fractional": [["Ga", 0.0053, 0.501, 0.6259], ["Ga", 0.1694, 0.8361, 0.6271], ["Ga", 0.0053, 0.0043, 0.6264], ["Ga", 0.173, 0.3353, 0.6281], ["Ga", 0.3389, 0.6681, 0.6283], ["Ga", 0.339, 0.1714, 0.6298], ["Ga", 0.5061, 0.5008, 0.6269], ["Ga", 0.676, 0.835, 0.6275], ["Ga", 0.5055, 0.0017, 0.63], ["Ga", 0.6751, 0.3372, 0.629], ["Ga", 0.8379, 0.6673, 0.6267], ["Ga", 0.8389, 0.1686, 0.6276], ["N", 0.1733, 0.6698, 0.6136], ["N", 0.3396, 0.0046, 0.6149], ["N", 0.1733, 0.1698, 0.6136], ["N", 0.3386, 0.5024, 0.6138], ["N", 0.5067, 0.836, 0.6148], ["N", 0.5066, 0.3339, 0.6143], ["N", 0.6718, 0.6669, 0.6128], ["N", 0.8378, 0.0022, 0.6131], ["N", 0.6691, 0.1679, 0.6143], ["N", 0.838, 0.5014, 0.6131], ["N", 0.0033, 0.8355, 0.6131], ["N", 0.0061, 0.334, 0.6132], ["Ga", 0.1679, 0.6672, 0.5697], ["Ga", 0.3349, 0.0014, 0.5705], ["Ga", 0.1681, 0.1674, 0.5699], ["Ga", 0.3338, 0.5004, 0.5699], ["Ga", 0.5009, 0.8341, 0.5704], ["Ga", 0.5008, 0.3329, 0.5702], ["Ga", 0.6672, 0.6667, 0.5694], ["Ga", 0.8336, 0.0003, 0.5695], ["Ga", 0.6664, 0.1667, 0.5704], ["Ga", 0.8332, 0.4997, 0.5695], ["Ga", 0.0004, 0.8335, 0.5695], ["Ga", 0.0008, 0.3329, 0.5696], ["N", 0.0, 0.5, 0.5555], ["N", 0.1667, 0.8333, 0.5555], ["N", 0.0, 0.0, 0.5555], ["N", 0.1667, 0.3333, 0.5555], ["N", 0.3333, 0.6667, 0.5555], ["N", 0.3333, 0.1667, 0.5555], ["N", 0.5, 0.5, 0.5555], ["N", 0.6667, 0.8333, 0.5555], ["N", 0.5, 0.0, 0.5555], ["N", 0.6667, 0.3333, 0.5555], ["N", 0.8333, 0.6667, 0.5555], ["N", 0.8333, 0.1667, 0.5555], ["Ga", 0.0, 0.5, 0.5117], ["Ga", 0.1667, 0.8333, 0.5117], ["Ga", 0.0, 0.0, 0.5117], ["Ga", 0.1667, 0.3333, 0.5117], ["Ga", 0.3333, 0.6667, 0.5117], ["Ga", 0.3333, 0.1667, 0.5117], ["Ga", 0.5, 0.5, 0.5117], ["Ga", 0.6667, 0.8333, 0.5117], ["Ga", 0.5, 0.0, 0.5117], ["Ga", 0.6667, 0.3333, 0.5117], ["Ga", 0.8333, 0.6667, 0.5117], ["Ga", 0.8333, 0.1667, 0.5117], ["N", 0.1667, 0.6667, 0.4973], ["N", 0.3333, 1.0, 0.4973], ["N", 0.1667, 0.1667, 0.4973], ["N", 0.3333, 0.5, 0.4973], ["N", 0.5, 0.8333, 0.4973], ["N", 0.5, 0.3333, 0.4973], ["N", 0.6667, 0.6667, 0.4973], ["N", 0.8333, 1.0, 0.4973], ["N", 0.6667, 0.1667, 0.4973], ["N", 0.8333, 0.5, 0.4973], ["N", 0.0, 0.8333, 0.4973], ["N", 1.0, 0.3333, 0.4973], ["Ga", 0.1667, 0.6667, 0.4536], ["Ga", 0.3333, 1.0, 0.4536], ["Ga", 0.1667, 0.1667, 0.4536], ["Ga", 0.3333, 0.5, 0.4536], ["Ga", 0.5, 0.8333, 0.4536], ["Ga", 0.5, 0.3333, 0.4536], ["Ga", 0.6667, 0.6667, 0.4536], ["Ga", 0.8333, 1.0, 0.4536], ["Ga", 0.6667, 0.1667, 0.4536], ["Ga", 0.8333, 0.5, 0.4536], ["Ga", 0.0, 0.8333, 0.4536], ["Ga", 1.0, 0.3333, 0.4536], ["N", 0.0, 0.5, 0.4392], ["N", 0.1667, 0.8333, 0.4392], ["N", 0.0, 0.0, 0.4392], ["N", 0.1667, 0.3333, 0.4392], ["N", 0.3333, 0.6667, 0.4392], ["N", 0.3333, 0.1667, 0.4392], ["N", 0.5, 0.5, 0.4392], ["N", 0.6667, 0.8333, 0.4392], ["N", 0.5, 0.0, 0.4392], ["N", 0.6667, 0.3333, 0.4392], ["N", 0.8333, 0.6667, 0.4392], ["N", 0.8333, 0.1667, 0.4392], ["Ga", 0.0, 0.5, 0.3954], ["Ga", 0.1667, 0.8333, 0.3954], ["Ga", 0.0, 0.0, 0.3954], ["Ga", 0.1667, 0.3333, 0.3954], ["Ga", 0.3333, 0.6667, 0.3954], ["Ga", 0.3333, 0.1667, 0.3954], ["Ga", 0.5, 0.5, 0.3954], ["Ga", 0.6667, 0.8333, 0.3954], ["Ga", 0.5, 0.0, 0.3954], ["Ga", 0.6667, 0.3333, 0.3954], ["Ga", 0.8333, 0.6667, 0.3954], ["Ga", 0.8333, 0.1667, 0.3954], ["N", 0.1667, 0.6667, 0.3811], ["N", 0.3333, 1.0, 0.3811], ["N", 0.1667, 0.1667, 0.3811], ["N", 0.3333, 0.5, 0.3811], ["N", 0.5, 0.8333, 0.3811], ["N", 0.5, 0.3333, 0.3811], ["N", 0.6667, 0.6667, 0.3811], ["N", 0.8333, 1.0, 0.3811], ["N", 0.6667, 0.1667, 0.3811], ["N", 0.8333, 0.5, 0.3811], ["N", 0.0, 0.8333, 0.3811], ["N", 1.0, 0.3333, 0.3811], ["H", 0.3333, 1.0, 0.3583], ["H", 0.1667, 0.1667, 0.3583], ["H", 0.3333, 0.5, 0.3583], ["H", 0.5, 0.8333, 0.3583], ["H", 0.6667, 0.6667, 0.3583], ["H", 0.6667, 0.1667, 0.3583], ["H", 0.8333, 0.5, 0.3583], ["H", 0.0, 0.8333, 0.3583], ["H", 1.0, 0.3333, 0.3583], ["Ga", 0.9965, 0.5007, 0.9988], ["Ga", 0.1594, 0.8312, 0.0022], ["Ga", 0.9908, 0.9961, 1.0], ["Ga", 0.1615, 0.334, 0.9999], ["Ga", 0.3278, 0.6666, 0.0015], ["Ga", 0.325, 0.1617, 0.0003], ["Ga", 0.4928, 0.5019, 0.9984], ["Ga", 0.6599, 0.8344, 0.999], ["Ga", 0.492, 0.998, 0.0016], ["Ga", 0.663, 0.3318, 0.0091], ["Ga", 0.8257, 0.6681, 0.0006], ["Ga", 0.8281, 0.163, 0.9983], ["N", 0.1595, 0.6642, 0.0152], ["N", 0.3269, 0.9986, 0.0155], ["N", 0.1601, 0.1655, 0.014], ["N", 0.3281, 0.4976, 0.0149], ["N", 0.4954, 0.8337, 0.0149], ["N", 0.4944, 0.3328, 0.0133], ["N", 0.6588, 0.6661, 0.0138], ["N", 0.8267, 0.9988, 0.0145], ["N", 0.6622, 0.1642, 0.0151], ["N", 0.8292, 0.5017, 0.0145], ["N", 0.9923, 0.8316, 0.0151], ["N", 0.9931, 0.3324, 0.0132], ["Ga", 0.166, 0.6662, 0.0584], ["Ga", 0.3326, 0.9998, 0.0587], ["Ga", 0.1652, 0.1665, 0.0578], ["Ga", 0.3326, 0.4994, 0.0582], ["Ga", 0.4999, 0.8329, 0.0583], ["Ga", 0.497, 0.3336, 0.0587], ["Ga", 0.6654, 0.6669, 0.0577], ["Ga", 0.8325, 0.9997, 0.0578], ["Ga", 0.6668, 0.1642, 0.0592], ["Ga", 0.8356, 0.5026, 0.059], ["Ga", 0.9992, 0.8338, 0.0585], ["Ga", 0.9992, 0.3331, 0.0574], ["N", 0.0, 0.5, 0.0724], ["N", 0.1667, 0.8333, 0.0724], ["N", 0.0, 0.0, 0.0724], ["N", 0.1667, 0.3333, 0.0724], ["N", 0.3333, 0.6667, 0.0724], ["N", 0.3333, 0.1667, 0.0724], ["N", 0.5, 0.5, 0.0724], ["N", 0.6667, 0.8333, 0.0724], ["N", 0.5, 0.0, 0.0724], ["N", 0.6667, 0.3333, 0.0724], ["N", 0.8333, 0.6667, 0.0724], ["N", 0.8333, 0.1667, 0.0724], ["Ga", 0.0, 0.5, 0.1162], ["Ga", 0.1667, 0.8333, 0.1162], ["Ga", 0.0, 0.0, 0.1162], ["Ga", 0.1667, 0.3333, 0.1162], ["Ga", 0.3333, 0.6667, 0.1162], ["Ga", 0.3333, 0.1667, 0.1162], ["Ga", 0.5, 0.5, 0.1162], ["Ga", 0.6667, 0.8333, 0.1162], ["Ga", 0.5, 0.0, 0.1162], ["Ga", 0.6667, 0.3333, 0.1162], ["Ga", 0.8333, 0.6667, 0.1162], ["Ga", 0.8333, 0.1667, 0.1162], ["N", 0.1667, 0.6667, 0.1306], ["N", 0.3333, 1.0, 0.1306], ["N", 0.1667, 0.1667, 0.1306], ["N", 0.3333, 0.5, 0.1306], ["N", 0.5, 0.8333, 0.1306], ["N", 0.5, 0.3333, 0.1306], ["N", 0.6667, 0.6667, 0.1306], ["N", 0.8333, 1.0, 0.1306], ["N", 0.6667, 0.1667, 0.1306], ["N", 0.8333, 0.5, 0.1306], ["N", 0.0, 0.8333, 0.1306], ["N", 1.0, 0.3333, 0.1306], ["Ga", 0.1667, 0.6667, 0.1744], ["Ga", 0.3333, 1.0, 0.1744], ["Ga", 0.1667, 0.1667, 0.1744], ["Ga", 0.3333, 0.5, 0.1744], ["Ga", 0.5, 0.8333, 0.1744], ["Ga", 0.5, 0.3333, 0.1744], ["Ga", 0.6667, 0.6667, 0.1744], ["Ga", 0.8333, 1.0, 0.1744], ["Ga", 0.6667, 0.1667, 0.1744], ["Ga", 0.8333, 0.5, 0.1744], ["Ga", 0.0, 0.8333, 0.1744], ["Ga", 1.0, 0.3333, 0.1744], ["N", 0.0, 0.5, 0.1887], ["N", 0.1667, 0.8333, 0.1887], ["N", 0.0, 0.0, 0.1887], ["N", 0.1667, 0.3333, 0.1887], ["N", 0.3333, 0.6667, 0.1887], ["N", 0.3333, 0.1667, 0.1887], ["N", 0.5, 0.5, 0.1887], ["N", 0.6667, 0.8333, 0.1887], ["N", 0.5, 0.0, 0.1887], ["N", 0.6667, 0.3333, 0.1887], ["N", 0.8333, 0.6667, 0.1887], ["N", 0.8333, 0.1667, 0.1887], ["Ga", 0.0, 0.5, 0.2325], ["Ga", 0.1667, 0.8333, 0.2325], ["Ga", 0.0, 0.0, 0.2325], ["Ga", 0.1667, 0.3333, 0.2325], ["Ga", 0.3333, 0.6667, 0.2325], ["Ga", 0.3333, 0.1667, 0.2325], ["Ga", 0.5, 0.5, 0.2325], ["Ga", 0.6667, 0.8333, 0.2325], ["Ga", 0.5, 0.0, 0.2325], ["Ga", 0.6667, 0.3333, 0.2325], ["Ga", 0.8333, 0.6667, 0.2325], ["Ga", 0.8333, 0.1667, 0.2325], ["N", 0.1667, 0.6667, 0.2468], ["N", 0.3333, 1.0, 0.2468], ["N", 0.1667, 0.1667, 0.2468], ["N", 0.3333, 0.5, 0.2468], ["N", 0.5, 0.8333, 0.2468], ["N", 0.5, 0.3333, 0.2468], ["N", 0.6667, 0.6667, 0.2468], ["N", 0.8333, 1.0, 0.2468], ["N", 0.6667, 0.1667, 0.2468], ["N", 0.8333, 0.5, 0.2468], ["N", 0.0, 0.8333, 0.2468], ["N", 1.0, 0.3333, 0.2468], ["H", 0.3333, 1.0, 0.2696], ["H", 0.1667, 0.1667, 0.2696], ["H", 0.3333, 0.5, 0.2696], ["H", 0.5, 0.8333, 0.2696], ["H", 0.6667, 0.6667, 0.2696], ["H", 0.6667, 0.1667, 0.2696], ["H", 0.8333, 0.5, 0.2696], ["H", 0.0, 0.8333, 0.2696], ["H", 1.0, 0.3333, 0.2696], ["O", 0.2189, 0.9906, 0.7864], ["Zr", 0.7656, 0.7846, 0.927], ["O", 0.982, 0.9957, 0.9587], ["O", 0.0049, 0.4967, 0.6671], ["Zr", 0.7736, 0.2638, 0.8243], ["O", 0.6773, 0.6227, 0.8383], ["O", 0.5125, 0.3283, 0.8616], ["Zr", 0.539, 0.6685, 0.8625], ["O", 0.516, 0.5057, 0.6684], ["O", 0.8948, 0.3641, 0.7181], ["O", 0.7112, 0.0754, 0.7328], ["O", 0.2232, 0.4811, 0.7365], ["La", 0.4351, 0.1155, 0.7631], ["O", 0.6252, 0.2775, 0.7955], ["Zr", 0.4327, 0.0849, 0.8661], ["N", 0.5002, 0.5256, 0.7262], ["O", 0.7193, 0.8803, 0.8447], ["Zr", 0.3053, 0.2999, 0.8666], ["O", 0.1594, 0.7714, 0.9058], ["O", 0.3539, 0.6764, 0.6708], ["O", 0.5799, 0.0825, 0.8391], ["O", 0.1606, 0.3325, 0.9578], ["Zr", 0.8395, 0.8192, 0.8148], ["Zr", 0.1038, 0.9008, 0.8699], ["O", 0.7491, 0.9386, 0.9032], ["N", 0.7941, 0.4554, 0.8369], ["Zr", 0.3169, 0.5205, 0.9327], ["Zr", 0.6265, 0.8852, 0.7494], ["O", 0.6925, 0.3483, 0.6715], ["O", 0.5618, 0.5143, 0.7818], ["O", 0.5367, 0.1936, 0.718], ["Zr", 0.9858, 0.6749, 0.9332], ["O", 0.1095, 0.69, 0.777], ["O", 0.1418, 0.5884, 0.8424], ["O", 0.8371, 0.5008, 0.907], ["N", 0.7191, 0.7906, 0.7251], ["Zr", 0.8881, 0.5359, 0.6983], ["O", 0.4454, 0.7764, 0.8468], ["O", 0.9806, 0.9637, 0.7848], ["O", 0.8258, 0.1681, 0.6681], ["O", 0.1783, 0.8416, 0.6682], ["La", 0.9261, 0.3336, 0.918], ["O", 0.642, 0.6123, 0.8989], ["O", 0.4827, 0.4953, 0.9572], ["O", 0.9695, 0.392, 0.8028], ["O", 0.3729, 0.2733, 0.7989], ["O", 0.6756, 0.8187, 0.7883], ["Zr", 0.8058, 0.6016, 0.871], ["Zr", 0.1904, 0.4468, 0.8213], ["O", 0.1784, 0.3367, 0.6699], ["Zr", 0.5, 0.3502, 0.7012], ["N", 0.9197, 0.784, 0.9012], ["Zr", 0.3531, 0.41, 0.7602], ["Zr", 0.6326, 0.007, 0.9301], ["O", 0.9873, 0.9823, 0.8434], ["O", 0.2757, 0.8825, 0.8581], ["O", 0.9204, 0.706, 0.7251], ["Zr", 0.8833, 0.8395, 0.6941], ["Zr", 0.9864, 0.5957, 0.8153], ["O", 0.3121, 0.1462, 0.9591], ["Zr", 0.5789, 0.4096, 0.8174], ["La", 0.9351, 0.234, 0.7607], ["N", 0.3241, 0.2479, 0.732], ["Zr", 0.2649, 0.6788, 0.7547], ["O", 0.8242, 0.6783, 0.9587], ["Zr", 0.164, 0.1588, 0.6989], ["Zr", 0.5841, 0.919, 0.8166], ["O", 0.4345, 0.6707, 0.9005], ["Zr", 0.8893, 0.0639, 0.8692], ["Zr", 0.3101, 0.8286, 0.6935], ["O", 0.6953, 0.1769, 0.908], ["O", 0.6977, 0.8131, 0.6684], ["O", 0.1499, 0.2848, 0.7858], ["O", 0.5054, 0.9962, 0.6732], ["N", 0.9669, 0.7362, 0.842], ["O", 0.481, 0.0032, 0.9604], ["O", 0.1405, 0.6314, 0.714], ["O", 0.6609, 0.8461, 0.9578], ["O", 0.2725, 0.883, 0.7354], ["Zr", 0.282, 0.7131, 0.88], ["O", 0.1267, 0.2546, 0.8429], ["O", 0.1667, 0.5209, 0.905], ["Zr", 0.3108, 0.9665, 0.9323], ["O", 0.7042, 0.4671, 0.7224], ["O", 0.7993, 0.1545, 0.958], ["O", 0.3234, 0.3404, 0.9108], ["O", 0.4472, 0.7704, 0.7245], ["Zr", 0.6876, 0.1716, 0.6946], ["Zr", 0.7023, 0.6153, 0.7479], ["N", 0.261, 0.1026, 0.8502], ["O", 0.8672, 0.6885, 0.7838], ["O", 0.863, 0.2208, 0.8599], ["O", 0.0197, 0.1671, 0.9033], ["O", 0.0104, 0.0084, 0.6681], ["O", 0.4676, 0.8801, 0.7786], ["O", 0.1727, 0.0179, 0.91], ["O", 0.3084, 0.5716, 0.7875], ["O", 0.044, 0.2272, 0.7181], ["O", 0.3195, 0.6513, 0.9614], ["La", 0.5528, 0.3738, 0.9238], ["O", 0.9722, 0.5096, 0.9583], ["Zr", 0.0667, 0.8523, 0.7585], ["Zr", 0.1617, 0.1193, 0.809], ["Zr", 0.0969, 0.4219, 0.6986], ["O", 0.0556, 0.9705, 0.7231], ["O", 0.4337, 0.9178, 0.904], ["O", 0.4385, 0.1531, 0.9079], ["O", 0.7579, 0.0972, 0.7973], ["Zr", 0.5259, 0.6687, 0.6934], ["N", 0.3755, 0.4912, 0.8459], ["Zr", 0.139, 0.1483, 0.936], ["O", 0.1491, 0.828, 0.9612], ["O", 0.8569, 0.6701, 0.6688], ["O", 0.3396, 0.2007, 0.6713]]}, "structure_after_r2scan": {"lattice_angstrom": [[9.567, 5.524, 0.0], [-9.567, 5.524, 0.0], [0.0, 0.0, 44.683]], "sites_fractional": [["Ga", 0.0043, 0.5004, 0.6257], ["Ga", 0.1693, 0.8358, 0.6268], ["Ga", 0.0045, 0.0034, 0.6264], ["Ga", 0.1724, 0.3349, 0.6275], ["Ga", 0.3378, 0.6674, 0.6282], ["Ga", 0.3383, 0.1709, 0.6294], ["Ga", 0.5052, 0.5006, 0.6269], ["Ga", 0.6749, 0.8339, 0.6276], ["Ga", 0.5047, 0.0013, 0.6295], ["Ga", 0.6729, 0.3362, 0.6286], ["Ga", 0.8376, 0.6668, 0.6272], ["Ga", 0.8379, 0.1681, 0.6267], ["N", 0.1727, 0.6693, 0.6133], ["N", 0.3391, 0.0043, 0.6144], ["N", 0.1724, 0.1688, 0.6133], ["N", 0.3383, 0.5024, 0.6135], ["N", 0.5061, 0.8352, 0.6145], ["N", 0.5052, 0.3339, 0.6138], ["N", 0.672, 0.6665, 0.6127], ["N", 0.8371, 0.001, 0.6129], ["N", 0.668, 0.1675, 0.6137], ["N", 0.8372, 0.5011, 0.613], ["N", 0.0027, 0.8348, 0.613], ["N", 0.0057, 0.3341, 0.6127], ["Ga", 0.1679, 0.6672, 0.5698], ["Ga", 0.3349, 0.0015, 0.5705], ["Ga", 0.1679, 0.1672, 0.5699], ["Ga", 0.3339, 0.5005, 0.5699], ["Ga", 0.5009, 0.834, 0.5705], ["Ga", 0.5006, 0.333, 0.5702], ["Ga", 0.6674, 0.6666, 0.5696], ["Ga", 0.8335, 1.0, 0.5696], ["Ga", 0.6661, 0.1666, 0.5702], ["Ga", 0.8331, 0.4999, 0.5697], ["Ga", 0.0001, 0.8333, 0.5696], ["Ga", 0.0008, 0.3331, 0.5695], ["N", 0.0, 0.5, 0.5555], ["N", 0.1667, 0.8333, 0.5555], ["N", 0.0, 0.0, 0.5555], ["N", 0.1667, 0.3333, 0.5555], ["N", 0.3333, 0.6667, 0.5555], ["N", 0.3333, 0.1667, 0.5555], ["N", 0.5, 0.5, 0.5555], ["N", 0.6667, 0.8333, 0.5555], ["N", 0.5, 0.0, 0.5555], ["N", 0.6667, 0.3333, 0.5555], ["N", 0.8333, 0.6667, 0.5555], ["N", 0.8333, 0.1667, 0.5555], ["Ga", 0.0, 0.5, 0.5117], ["Ga", 0.1667, 0.8333, 0.5117], ["Ga", 0.0, 0.0, 0.5117], ["Ga", 0.1667, 0.3333, 0.5117], ["Ga", 0.3333, 0.6667, 0.5117], ["Ga", 0.3333, 0.1667, 0.5117], ["Ga", 0.5, 0.5, 0.5117], ["Ga", 0.6667, 0.8333, 0.5117], ["Ga", 0.5, 0.0, 0.5117], ["Ga", 0.6667, 0.3333, 0.5117], ["Ga", 0.8333, 0.6667, 0.5117], ["Ga", 0.8333, 0.1667, 0.5117], ["N", 0.1667, 0.6667, 0.4973], ["N", 0.3333, 1.0, 0.4973], ["N", 0.1667, 0.1667, 0.4973], ["N", 0.3333, 0.5, 0.4973], ["N", 0.5, 0.8333, 0.4973], ["N", 0.5, 0.3333, 0.4973], ["N", 0.6667, 0.6667, 0.4973], ["N", 0.8333, 1.0, 0.4973], ["N", 0.6667, 0.1667, 0.4973], ["N", 0.8333, 0.5, 0.4973], ["N", 0.0, 0.8333, 0.4973], ["N", 1.0, 0.3333, 0.4973], ["Ga", 0.1667, 0.6667, 0.4536], ["Ga", 0.3333, 1.0, 0.4536], ["Ga", 0.1667, 0.1667, 0.4536], ["Ga", 0.3333, 0.5, 0.4536], ["Ga", 0.5, 0.8333, 0.4536], ["Ga", 0.5, 0.3333, 0.4536], ["Ga", 0.6667, 0.6667, 0.4536], ["Ga", 0.8333, 1.0, 0.4536], ["Ga", 0.6667, 0.1667, 0.4536], ["Ga", 0.8333, 0.5, 0.4536], ["Ga", 0.0, 0.8333, 0.4536], ["Ga", 1.0, 0.3333, 0.4536], ["N", 0.0, 0.5, 0.4392], ["N", 0.1667, 0.8333, 0.4392], ["N", 0.0, 0.0, 0.4392], ["N", 0.1667, 0.3333, 0.4392], ["N", 0.3333, 0.6667, 0.4392], ["N", 0.3333, 0.1667, 0.4392], ["N", 0.5, 0.5, 0.4392], ["N", 0.6667, 0.8333, 0.4392], ["N", 0.5, 0.0, 0.4392], ["N", 0.6667, 0.3333, 0.4392], ["N", 0.8333, 0.6667, 0.4392], ["N", 0.8333, 0.1667, 0.4392], ["Ga", 0.0, 0.5, 0.3954], ["Ga", 0.1667, 0.8333, 0.3954], ["Ga", 0.0, 0.0, 0.3954], ["Ga", 0.1667, 0.3333, 0.3954], ["Ga", 0.3333, 0.6667, 0.3954], ["Ga", 0.3333, 0.1667, 0.3954], ["Ga", 0.5, 0.5, 0.3954], ["Ga", 0.6667, 0.8333, 0.3954], ["Ga", 0.5, 0.0, 0.3954], ["Ga", 0.6667, 0.3333, 0.3954], ["Ga", 0.8333, 0.6667, 0.3954], ["Ga", 0.8333, 0.1667, 0.3954], ["N", 0.1667, 0.6667, 0.3811], ["N", 0.3333, 1.0, 0.3811], ["N", 0.1667, 0.1667, 0.3811], ["N", 0.3333, 0.5, 0.3811], ["N", 0.5, 0.8333, 0.3811], ["N", 0.5, 0.3333, 0.3811], ["N", 0.6667, 0.6667, 0.3811], ["N", 0.8333, 1.0, 0.3811], ["N", 0.6667, 0.1667, 0.3811], ["N", 0.8333, 0.5, 0.3811], ["N", 0.0, 0.8333, 0.3811], ["N", 1.0, 0.3333, 0.3811], ["H", 0.3333, 1.0, 0.3583], ["H", 0.1667, 0.1667, 0.3583], ["H", 0.3333, 0.5, 0.3583], ["H", 0.5, 0.8333, 0.3583], ["H", 0.6667, 0.6667, 0.3583], ["H", 0.6667, 0.1667, 0.3583], ["H", 0.8333, 0.5, 0.3583], ["H", 0.0, 0.8333, 0.3583], ["H", 1.0, 0.3333, 0.3583], ["Ga", 0.9982, 0.4996, 0.9995], ["Ga", 0.1607, 0.8308, 0.0015], ["Ga", 0.9938, 0.9972, 0.0006], ["Ga", 0.1614, 0.3314, 0.9993], ["Ga", 0.3291, 0.666, 0.0008], ["Ga", 0.3279, 0.1625, 0.9989], ["Ga", 0.4957, 0.5031, 0.9978], ["Ga", 0.6626, 0.8341, 0.9996], ["Ga", 0.493, 0.9981, 0.0009], ["Ga", 0.6653, 0.3325, 0.0087], ["Ga", 0.8278, 0.667, 0.0012], ["Ga", 0.8264, 0.162, 0.9984], ["N", 0.1619, 0.6644, 0.0152], ["N", 0.328, 0.999, 0.015], ["N", 0.1641, 0.1662, 0.0141], ["N", 0.3292, 0.4965, 0.0143], ["N", 0.4966, 0.8334, 0.0147], ["N", 0.4965, 0.3338, 0.013], ["N", 0.6607, 0.6659, 0.0142], ["N", 0.8285, 0.9993, 0.0147], ["N", 0.6619, 0.1641, 0.0153], ["N", 0.8315, 0.5012, 0.0151], ["N", 0.9944, 0.8314, 0.0152], ["N", 0.9939, 0.3303, 0.0134], ["Ga", 0.1664, 0.6664, 0.0583], ["Ga", 0.3326, 0.9999, 0.0582], ["Ga", 0.1661, 0.1668, 0.0576], ["Ga", 0.3325, 0.4992, 0.0577], ["Ga", 0.4998, 0.833, 0.058], ["Ga", 0.497, 0.3336, 0.0583], ["Ga", 0.6654, 0.6668, 0.0577], ["Ga", 0.8327, 0.9998, 0.0579], ["Ga", 0.6666, 0.1642, 0.0591], ["Ga", 0.8356, 0.5024, 0.0591], ["Ga", 0.9997, 0.8337, 0.0584], ["Ga", 0.9994, 0.3327, 0.0573], ["N", 0.0, 0.5, 0.0724], ["N", 0.1667, 0.8333, 0.0724], ["N", 0.0, 0.0, 0.0724], ["N", 0.1667, 0.3333, 0.0724], ["N", 0.3333, 0.6667, 0.0724], ["N", 0.3333, 0.1667, 0.0724], ["N", 0.5, 0.5, 0.0724], ["N", 0.6667, 0.8333, 0.0724], ["N", 0.5, 0.0, 0.0724], ["N", 0.6667, 0.3333, 0.0724], ["N", 0.8333, 0.6667, 0.0724], ["N", 0.8333, 0.1667, 0.0724], ["Ga", 0.0, 0.5, 0.1162], ["Ga", 0.1667, 0.8333, 0.1162], ["Ga", 0.0, 0.0, 0.1162], ["Ga", 0.1667, 0.3333, 0.1162], ["Ga", 0.3333, 0.6667, 0.1162], ["Ga", 0.3333, 0.1667, 0.1162], ["Ga", 0.5, 0.5, 0.1162], ["Ga", 0.6667, 0.8333, 0.1162], ["Ga", 0.5, 0.0, 0.1162], ["Ga", 0.6667, 0.3333, 0.1162], ["Ga", 0.8333, 0.6667, 0.1162], ["Ga", 0.8333, 0.1667, 0.1162], ["N", 0.1667, 0.6667, 0.1306], ["N", 0.3333, 1.0, 0.1306], ["N", 0.1667, 0.1667, 0.1306], ["N", 0.3333, 0.5, 0.1306], ["N", 0.5, 0.8333, 0.1306], ["N", 0.5, 0.3333, 0.1306], ["N", 0.6667, 0.6667, 0.1306], ["N", 0.8333, 1.0, 0.1306], ["N", 0.6667, 0.1667, 0.1306], ["N", 0.8333, 0.5, 0.1306], ["N", 0.0, 0.8333, 0.1306], ["N", 1.0, 0.3333, 0.1306], ["Ga", 0.1667, 0.6667, 0.1744], ["Ga", 0.3333, 1.0, 0.1744], ["Ga", 0.1667, 0.1667, 0.1744], ["Ga", 0.3333, 0.5, 0.1744], ["Ga", 0.5, 0.8333, 0.1744], ["Ga", 0.5, 0.3333, 0.1744], ["Ga", 0.6667, 0.6667, 0.1744], ["Ga", 0.8333, 1.0, 0.1744], ["Ga", 0.6667, 0.1667, 0.1744], ["Ga", 0.8333, 0.5, 0.1744], ["Ga", 0.0, 0.8333, 0.1744], ["Ga", 1.0, 0.3333, 0.1744], ["N", 0.0, 0.5, 0.1887], ["N", 0.1667, 0.8333, 0.1887], ["N", 0.0, 0.0, 0.1887], ["N", 0.1667, 0.3333, 0.1887], ["N", 0.3333, 0.6667, 0.1887], ["N", 0.3333, 0.1667, 0.1887], ["N", 0.5, 0.5, 0.1887], ["N", 0.6667, 0.8333, 0.1887], ["N", 0.5, 0.0, 0.1887], ["N", 0.6667, 0.3333, 0.1887], ["N", 0.8333, 0.6667, 0.1887], ["N", 0.8333, 0.1667, 0.1887], ["Ga", 0.0, 0.5, 0.2325], ["Ga", 0.1667, 0.8333, 0.2325], ["Ga", 0.0, 0.0, 0.2325], ["Ga", 0.1667, 0.3333, 0.2325], ["Ga", 0.3333, 0.6667, 0.2325], ["Ga", 0.3333, 0.1667, 0.2325], ["Ga", 0.5, 0.5, 0.2325], ["Ga", 0.6667, 0.8333, 0.2325], ["Ga", 0.5, 0.0, 0.2325], ["Ga", 0.6667, 0.3333, 0.2325], ["Ga", 0.8333, 0.6667, 0.2325], ["Ga", 0.8333, 0.1667, 0.2325], ["N", 0.1667, 0.6667, 0.2468], ["N", 0.3333, 1.0, 0.2468], ["N", 0.1667, 0.1667, 0.2468], ["N", 0.3333, 0.5, 0.2468], ["N", 0.5, 0.8333, 0.2468], ["N", 0.5, 0.3333, 0.2468], ["N", 0.6667, 0.6667, 0.2468], ["N", 0.8333, 1.0, 0.2468], ["N", 0.6667, 0.1667, 0.2468], ["N", 0.8333, 0.5, 0.2468], ["N", 0.0, 0.8333, 0.2468], ["N", 1.0, 0.3333, 0.2468], ["H", 0.3333, 1.0, 0.2696], ["H", 0.1667, 0.1667, 0.2696], ["H", 0.3333, 0.5, 0.2696], ["H", 0.5, 0.8333, 0.2696], ["H", 0.6667, 0.6667, 0.2696], ["H", 0.6667, 0.1667, 0.2696], ["H", 0.8333, 0.5, 0.2696], ["H", 0.0, 0.8333, 0.2696], ["H", 1.0, 0.3333, 0.2696], ["O", 0.213, 0.9911, 0.7858], ["Zr", 0.7385, 0.7392, 0.927], ["O", 0.9922, 0.001, 0.9601], ["O", 0.0043, 0.4963, 0.6664], ["Zr", 0.7618, 0.2569, 0.8187], ["O", 0.6777, 0.6191, 0.8385], ["O", 0.4966, 0.3162, 0.8608], ["Zr", 0.5376, 0.6635, 0.8618], ["O", 0.5142, 0.5057, 0.668], ["O", 0.8934, 0.3615, 0.7166], ["O", 0.7179, 0.069, 0.7285], ["O", 0.2333, 0.4882, 0.7338], ["La", 0.4305, 0.1131, 0.7624], ["O", 0.6186, 0.2853, 0.7923], ["Zr", 0.4215, 0.0915, 0.8614], ["N", 0.5034, 0.5229, 0.7254], ["O", 0.702, 0.8715, 0.8433], ["Zr", 0.2917, 0.2985, 0.8653], ["O", 0.1533, 0.7545, 0.9063], ["O", 0.3501, 0.6748, 0.6704], ["O", 0.5587, 0.0773, 0.8337], ["O", 0.1551, 0.3252, 0.9573], ["Zr", 0.8305, 0.8175, 0.8151], ["Zr", 0.0898, 0.8946, 0.8705], ["O", 0.7094, 0.8751, 0.9018], ["N", 0.7852, 0.444, 0.8356], ["Zr", 0.3135, 0.5117, 0.9328], ["Zr", 0.6267, 0.8889, 0.7499], ["O", 0.6833, 0.344, 0.6704], ["O", 0.5574, 0.5148, 0.7813], ["O", 0.5369, 0.1903, 0.7175], ["Zr", 0.9824, 0.6634, 0.9332], ["O", 0.1072, 0.6907, 0.7765], ["O", 0.1385, 0.5818, 0.8411], ["O", 0.8406, 0.484, 0.907], ["N", 0.7145, 0.7885, 0.7252], ["Zr", 0.8983, 0.5431, 0.6993], ["O", 0.4347, 0.7669, 0.8469], ["O", 0.9724, 0.9643, 0.7857], ["O", 0.8242, 0.1681, 0.6666], ["O", 0.1814, 0.8424, 0.6675], ["La", 0.9333, 0.3239, 0.921], ["O", 0.6309, 0.576, 0.8977], ["O", 0.4921, 0.5038, 0.9563], ["O", 0.9596, 0.3899, 0.799], ["O", 0.3656, 0.2697, 0.7977], ["O", 0.6688, 0.8124, 0.7884], ["Zr", 0.8023, 0.582, 0.8702], ["Zr", 0.1883, 0.446, 0.8189], ["O", 0.1786, 0.3373, 0.6688], ["Zr", 0.5048, 0.3501, 0.7003], ["N", 0.9088, 0.7675, 0.903], ["Zr", 0.3522, 0.4089, 0.7588], ["Zr", 0.6281, 0.9763, 0.931], ["O", 0.9665, 0.9686, 0.8466], ["O", 0.2758, 0.8865, 0.8621], ["O", 0.9186, 0.7095, 0.7254], ["Zr", 0.8807, 0.84, 0.6944], ["Zr", 0.9827, 0.5907, 0.8139], ["O", 0.3269, 0.1577, 0.9576], ["Zr", 0.568, 0.4085, 0.8164], ["La", 0.9306, 0.2272, 0.7581], ["N", 0.3263, 0.2473, 0.7307], ["Zr", 0.264, 0.6801, 0.7539], ["O", 0.8203, 0.661, 0.9599], ["Zr", 0.1654, 0.1577, 0.6985], ["Zr", 0.5692, 0.9104, 0.8153], ["O", 0.4252, 0.6435, 0.8992], ["Zr", 0.8501, 0.0411, 0.8727], ["Zr", 0.3143, 0.8334, 0.6931], ["O", 0.7418, 0.1198, 0.9009], ["O", 0.6953, 0.8103, 0.6681], ["O", 0.1455, 0.2843, 0.7834], ["O", 0.5038, 0.9963, 0.6721], ["N", 0.9678, 0.7252, 0.8434], ["O", 0.4846, 0.0018, 0.9601], ["O", 0.1307, 0.629, 0.7137], ["O", 0.6628, 0.8382, 0.9584], ["O", 0.2693, 0.882, 0.7344], ["Zr", 0.2767, 0.7013, 0.8797], ["O", 0.1252, 0.2585, 0.8401], ["O", 0.1621, 0.5057, 0.9049], ["Zr", 0.3136, 0.9469, 0.9304], ["O", 0.709, 0.4679, 0.7219], ["O", 0.788, 0.1489, 0.9585], ["O", 0.3173, 0.3291, 0.9107], ["O", 0.4479, 0.7736, 0.7235], ["Zr", 0.6903, 0.1745, 0.6939], ["Zr", 0.7013, 0.6138, 0.7477], ["N", 0.2429, 0.0982, 0.8494], ["O", 0.8666, 0.6904, 0.7842], ["O", 0.8457, 0.1822, 0.848], ["O", 0.0184, 0.1536, 0.9017], ["O", 0.0097, 0.0063, 0.6677], ["O", 0.4513, 0.8634, 0.7776], ["O", 0.1825, 0.0107, 0.9106], ["O", 0.3059, 0.5697, 0.7857], ["O", 0.0471, 0.2299, 0.7166], ["O", 0.3208, 0.6484, 0.9609], ["La", 0.5321, 0.3485, 0.9241], ["O", 0.9738, 0.5003, 0.9592], ["Zr", 0.0615, 0.8513, 0.7588], ["Zr", 0.1535, 0.1198, 0.8078], ["Zr", 0.0996, 0.4238, 0.6976], ["O", 0.0527, 0.9721, 0.7234], ["O", 0.4299, 0.8747, 0.9095], ["O", 0.461, 0.1293, 0.9057], ["O", 0.7247, 0.0801, 0.7892], ["Zr", 0.5236, 0.6675, 0.6939], ["N", 0.3776, 0.4873, 0.8427], ["Zr", 0.1392, 0.1393, 0.9345], ["O", 0.1509, 0.8227, 0.9607], ["O", 0.8597, 0.6715, 0.669], ["O", 0.3398, 0.1997, 0.6705]]}, "definitions": "The barrier for holes is the channel's valence edge less the insulator's, and that for electrons is the insulator's conduction edge less the channel's. By our own rule, the glass's valence edge passes over one filled level for every 20 anions, which in oxides usually puts it 0.2 to 0.7 eV under the highest, and with nitrogen can put it further. Its conduction edge passes over up to as many empty levels that are spread over fewer than ten atoms.", "run_times": ["r²SCAN and HSE06 on the channel's crystal (4 atoms): 11 s on 16 vCPUs (Intel Xeon).", "melt, quench and vibrations of the glass with PET-MAD, 6 runs (100 atoms): 1,982 to 2,131 s each on 4 vCPUs (AMD EPYC).", "r²SCAN relaxation of the glass in the DFT code, 6 runs (100 atoms): 198 to 574 s each on 16 vCPUs (AMD EPYC, Intel Xeon).", "levels of the glass in the DFT code, once with HSE06 and twice with dielectric-dependent PBE0, 6 runs (100 atoms): 245 to 696 s each on 16 vCPUs (AMD EPYC, Intel Xeon).", "melt and quench of the insulator on the channel with PET-MAD, 10 runs (282 atoms): 666 to 2,297 s each on 16 vCPUs (AMD EPYC, Intel Xeon).", "r²SCAN relaxation of the stack in the DFT code, 10 runs (372 atoms): 451 to 1,053 s each on 16 vCPUs (AMD EPYC, Intel Xeon)."]}